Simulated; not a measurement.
{"formula": "Cs2MnCl4F2", "space_group": "I4/mmm", "property": "band gap", "method": {"name": "HSE06, without phonons or spin–orbit coupling", "program": "dft", "known_error": "In our tests on 44 magnetic insulators of 3d metals, HSE06 missed the measured gap, mostly an edge of absorption, by 0.7 eV on average, and was usually too wide."}, "notes": ["Whether the gap is direct is judged in the zone of the magnetic cell, which is twice as large as the crystal's primitive cell and folds its bands.", "The remaining notes are on the crystal's structure and ground state.", "r²SCAN+U+rVV10 can choose the wrong magnetic order, or give one to a crystal that really has none."], "values": {"band_gap_eV": 2.15, "gap_type": "direct", "least_direct_gap_eV": 2.15, "sizes_of_the_largest_moments_within_atomic_spheres_μB": {"Mn": 2.71}}, "structure": {"cell": {"a": 6.778, "c": 10.309}, "sites": [["Cs", "4d", 0, 0.5, 0.25], ["Mn", "2a", 0, 0, 0], ["Cl", "8h", 0.2393, 0.2393, 0], ["F", "4e", 0, 0, 0.1757]], "relaxed_in": "r²SCAN+U+rVV10 (U = 1.7 eV on Mn)", "starting_structure": "a calculated one, made by putting other elements into a structure from the Materials Project or the Crystallography Open Database and relaxing it with the learned potential PET-OMat"}, "ground_state": {"method": "r²SCAN+U+rVV10", "program": "dft", "energy_above_hull_meV_per_atom": 31, "band_gap_eV": 1.25, "magnetic_order": "antiferromagnetic"}, "notes_on_the_results": {"notes": ["The remaining notes are on the crystal's structure and ground state.", "The crystal's relaxation began in space group Fmmm with 9 atoms in the primitive cell, and ended within 0.03 Å of the higher symmetry of space group I4/mmm."]}, "run_times": {"this_property": ["HSE06 single point with band energies (18 atoms, 3×3×3 k-mesh, bands at 5 k-points, spin-polarised): 52 s on 16 vCPUs (AMD EPYC)."]}}